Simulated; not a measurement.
{"formula": "Zr4Rh3Ge", "space_group": "Pm", "property": "plasma frequency and Fermi velocity", "method": {"name": "r²SCAN", "program": "The DFT code and BoltzTraP2 26.3.1", "known_error": "In our tests on 28 metals, its plasma frequencies missed the measured ones by 13% in the median and were mostly too high, most of all in the magnets Fe and FeSn, at 1.7 and 2.6 times the measured."}, "notes": ["BoltzTraP2 interpolated the bands from 976 irreducible k-points. The sums over the Fermi surface are at 300 K, without spin–orbit coupling. The plasma frequency is Drude's, unscreened. All electrons are taken to have one mean free path λ, which isn't calculated. Correlations that make electrons heavier are left out."], "values": {"plasma_frequency_eV": 2.05, "rms_fermi_velocity_1e5_m_per_s": 2.39, "resistivity_times_mean_free_path_1e-16_ohm_m2": 29.6, "lowest_plasma_frequency_eV": 1.81, "highest_plasma_frequency_eV": 2.38, "resistivity_times_mean_free_path_along_best_axis_1e-16_ohm_m2": 22.9, "resistivity_times_mean_free_path_along_worst_axis_1e-16_ohm_m2": 35.2}, "structure": {"cell": {"a": 5.47, "b": 4.166, "c": 6.508, "beta": 89.97}, "sites": [["Zr", "1a", 0, 0, 0], ["Zr", "1a", 0.2352, 0, 0.5228], ["Zr", "1b", 0.4972, 0.5, 0.1579], ["Zr", "1b", 0.7124, 0.5, 0.6618], ["Rh", "1a", 0.5317, 0, 0.8895], ["Rh", "1a", 0.7129, 0, 0.3738], ["Rh", "1b", 0.1969, 0.5, 0.7861], ["Ge", "1b", 0.0117, 0.5, 0.295]], "relaxed_in": "r²SCAN", "starting_structure": "a calculated one from the Open Quantum Materials Database"}, "ground_state": {"method": "r²SCAN", "program": "dft", "energy_above_hull_meV_per_atom": 68, "magnetic_order": "none"}, "notes_on_the_results": {"notes": ["The plasma frequency is 2.38 eV at 2° from the normal to the bc plane, 1.92 at 2° from c and 1.81 along b, with a root mean square of 2.05. On their own k-mesh, these sums have 0.52 states per eV and atom at the Fermi level.", "The resistivity times λ is 22.9 × 10⁻¹⁶ Ω m² at 3° from the normal to the bc plane, 34.2 at 3° from c and 35.2 along b, with a harmonic mean of 29.6."]}, "run_times": {"this_property": ["r²SCAN single point with band energies, 5 runs (8 atoms, 288 k-points): from 14 s (bands at 140 k-points) to 32 s (bands at 976 k-points) on 16 vCPUs (AMD EPYC), summing to 1.9 min.", "BoltzTraP2, band interpolation and Boltzmann transport, 3 runs (8 atoms): from 4 s (4 bands, 140 irreducible k-points) to 6 s (5 bands, 976 irreducible k-points) on 4 vCPUs (Intel Xeon), summing to 14 s.", "Together these used 31 vCPU-minutes."]}}